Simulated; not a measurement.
{"formula": "Pb3IrO7", "space_group": "Cmcm", "property": "electric field gradients and quadrupole couplings", "method": {"name": "r²SCAN", "program": "dft", "known_error": "These runs use the DFT code's usual PAW data, as the ground state did."}, "notes": ["The gradients are for atoms at rest. Vzz is the tensor's principal value of largest size. A coupling is the size of eQVzz/h, for the isotope's tabulated quadrupole moment Q (Stone, IAEA, INDC(NDS)-0833, 2021). A site's number counts its element's sites in the structure's order.", "Spin–orbit coupling is left out, which can move the gradients at and beside Pb and Ir. In our tests it moved some heavy elements' by next to nothing, and Bi's in Bi₂Se₃ by over half.", "We haven't compared a gradient at Pb1 and Pb2 with measurement, so the known error doesn't cover it.", "The gradients are those of the magnetic state, whose order, uneven filling of the orbitals or slight distortion can give a site a gradient or an asymmetry that the structure's symmetry forbids. Where it makes a site's atoms differ, the largest is given. An NQR line leaves out the hyperfine field of that order, which would split it.", "The gradient at Ir depends on how its open d shell is filled, which spin–orbit coupling, left out here, can change. In our tests on four salts of Fe with nearly degenerate d orbitals, the splittings were mostly 1.6 to 3 times too large.", "The remaining notes are on the crystal's structure and ground state.", "The magnetic orders were compared without spin–orbit coupling, which is strong on Ir, and can change which is lowest.", "r²SCAN can choose the wrong magnetic order, or give one to a crystal that really has none."], "caution": "Some of these results are doubtful; see the notes after them.", "values": {"sites": {"Pb1": {"Vzz_1e21_V_per_m2": 15.6, "asymmetry": 0.11}, "Pb2": {"Vzz_1e21_V_per_m2": -26.6, "asymmetry": 0.85}, "Ir": {"Vzz_1e21_V_per_m2": -11.9, "asymmetry": 0.09, "Vzz_axis": "along c", "isotope": "191Ir", "quadrupole_coupling_size_MHz": 235, "highest_NQR_line_MHz": 118}, "O1": {"Vzz_1e21_V_per_m2": 7.51, "asymmetry": 0.11, "isotope": "17O", "quadrupole_coupling_size_MHz": 4.65, "highest_NQR_line_MHz": 1.39}, "O2": {"Vzz_1e21_V_per_m2": 9.27, "asymmetry": 0.81, "isotope": "17O", "quadrupole_coupling_size_MHz": 5.74, "highest_NQR_line_MHz": 1.57}, "O3": {"Vzz_1e21_V_per_m2": -6.02, "asymmetry": 0.62, "isotope": "17O", "quadrupole_coupling_size_MHz": 3.73, "highest_NQR_line_MHz": 1.05}}}, "structure": {"cell": {"a": 10.5, "b": 7.585, "c": 7.474}, "sites": [["Pb", "4a", 0, 0, 0], ["Pb", "8g", 0.2229, 0.2729, 0.25], ["Ir", "4b", 0, 0.5, 0], ["O", "4c", 0, 0.4146, 0.25], ["O", "8g", 0.1581, 0.0031, 0.25], ["O", "16h", 0.1292, 0.3158, 0.5258]], "relaxed_in": "r²SCAN", "starting_structure": "a calculated one from the Alexandria database"}, "ground_state": {"method": "r²SCAN", "program": "dft", "energy_above_hull_meV_per_atom": 24, "magnetic_order": "antiferromagnetic"}, "notes_on_the_results": {"notes": ["Among the atoms of Ir, Vzz lies along 2 different directions.", "By Löwdin's projections in the DFT code, Ir's d orbitals hold 6.85 electrons, and dxy + dx²−y² − (dxz + dyz)/2 − dz² is −0.36, with z along the axis of Vzz. These counts move charge from anions to cations, so they compare only between sites with like neighbours, and to about 0.03 electron. A positive imbalance makes Vzz more positive, but uneven p orbitals, which aren't counted, often outweigh it.", "The gradient at Ir is less sure than the known error says.", "Where the asymmetry is near 1, Vzz's sign and axis say little.", "The remaining notes are on the crystal's structure and ground state.", "The crystal lies 24 meV per atom above another structure of this formula, one built by analogy with a form of Nd₃IrO₇, in space group Cmcm too but with its atoms arranged differently.", "Without a U, the gap in r²SCAN of a compound with moments on an open d shell can be several times too narrow.", "We don't give the band gap with spin–orbit coupling, which is in doubt."]}, "run_times": {"this_property": ["r²SCAN single point with electric field gradients (44 atoms, 160 k-points, spin-polarised): 90 s on 16 vCPUs (Intel Xeon).", "r²SCAN single point (44 atoms, 160 k-points, spin-polarised): 4.4 min on 16 vCPUs (Intel Xeon).", "Together these used 94 vCPU-minutes."]}}